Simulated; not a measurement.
{"formula": "Sr4Mn3O8Cl2", "space_group": "I4/mmm", "property": "magnetic ordering temperature, exchange couplings and magnons", "method": {"name": "r²SCAN+U (U = 1.7 eV on Mn) fit to collinear orders' energies, with a classical Monte Carlo", "program": "The DFT code and UppASD 6.0.2", "known_error": "On oxides and fluorides with a U it was mostly too low, and came within a quarter of the measured ordering temperature for 7 of 9 in our first test but only 1 of 11 in a second, where it gave 0.1 to 2 times the measured one, and it was far too high for a ferromagnetic iodide."}, "notes": ["The couplings are from the energies of collinear orders, with the relaxed crystal held. 14 runs were made, in cells of up to 34 atoms. The k-meshes have 42 to 81 points.", "The Curie–Weiss temperature is much rougher than an ordering temperature, and can have the wrong sign where couplings compete.", "A coupling's neighbours are the number of such pairs that an atom of its first site has, on average.", "With a U the couplings and magnons may still be too strong. Classical spins order too low, which can hide that in the temperature.", "An element's sites are numbered as they come in the structure.", "The remaining notes are on the crystal's structure and ground state.", "In our tests on oxides, the gap in r²SCAN with a U missed measured ones by 0.5 eV on average, and was about as often too wide as too narrow.", "r²SCAN+U can choose the wrong magnetic order, or give one to a crystal that really has none."], "caution": "Some of these results are doubtful; see the notes after them.", "structure": {"cell": {"a": 3.834, "c": 32.797}, "sites": [["Sr", "4e", 0, 0, 0.323], ["Sr", "4e", 0, 0, 0.4427], ["Mn", "2a", 0, 0, 0], ["Mn", "4e", 0, 0, 0.1189], ["O", "4c", 0, 0.5, 0], ["O", "4e", 0, 0, 0.0585], ["O", "8g", 0, 0.5, 0.127], ["Cl", "4e", 0, 0, 0.2146]], "relaxed_in": "r²SCAN+U (U = 1.7 eV on Mn)", "starting_structure": "a calculated one from the Materials Project"}, "values": {"neel_temperature_K": 38, "mean_field_temperature_K": 275, "curie_weiss_temperature_K": 131, "model_keeps_the_order": true, "magnon_bandwidth_meV": 87, "fastest_magnon_speed_km_per_s": 2.5, "mean_spins_with_what_they_induce_μB": {"Mn1": 3.0, "Mn2": 4.0}, "chief_couplings": [{"pair": "Mn1–Mn1", "distance_Å": 3.83, "neighbours": 4, "spins": "opposed", "J_meV": -5.8}, {"pair": "Mn1–Mn2", "distance_Å": 3.9, "neighbours": 2, "spins": "parallel", "J_meV": 41.2}, {"pair": "Mn2–Mn2", "distance_Å": 9.01, "neighbours": 4, "spins": "half opposed", "J_meV": -3.1}]}, "ground_state": {"method": "r²SCAN+U", "program": "dft", "energy_above_hull_meV_per_atom": 0, "magnetic_order": "antiferromagnetic"}, "notes_on_the_results": {"notes": ["They are fitted to E = −Σ J e·e over pairs of unit vectors, so a positive J favours parallel spins. There are 8 couplings, out to 9.0 Å, which take in those of longer bonds. Of the couplings, 5 are too small to tell from none, and taken as none. The fit has no separate term for 2 bonds within that reach. The fit misses the energies by 3.5 meV per spin, where those energies span 64 meV per spin. So large a misfit could hide weak couplings that matter, so the results are rough.", "All of one atom's couplings add up to: Mn1 +106, Mn2 +41.2 meV. In such a sum each counts as positive where it favours this order. In the model, parallel spins lie 12 meV per spin above this order, with the structure held.", "In the model this order is stable against every small turn, so no spiral, canting or other order lies lower.", "In one direction its order has next to no stiffness, since its layers or chains are hardly coupled or since couplings cancel, and a lone layer or chain of such spins never quite orders. So the Monte Carlo's figure is only an estimate: the temperature at which the order spreads across the finite sample that was simulated, or across one of its layers. Whether and where the real crystal orders would depend on its anisotropy and on quantum fluctuations, which are left out.", "The magnons are from linear spin-wave theory without anisotropy. The long waves' speed in the slowest direction couldn't be settled.", "With the same couplings, quantum spins that all had one S would have mean-field and Curie–Weiss temperatures (S + 1)/S times as large as these classical ones. But the model's moments differ in size, and if the real spins do too, no such factor holds."]}, "run_times": {"this_property": ["r²SCAN+U single point, 11 runs (34 atoms, spin-polarised): from 15 s to 47 s (both of those: 42 k-points) on 16 vCPUs (AMD EPYC), summing to 5.3 min.", "r²SCAN+U single point, 3 runs (17 atoms, 81 k-points, spin-polarised): 20 to 34 s each on 4 vCPUs (AMD EPYC), summing to 75 s.", "UppASD, classical Heisenberg Monte Carlo temperature scan with the model's ground state and spin waves (6 spins and 16 couplings per cell, supercells of some thousands of spins): 35 s on 16 vCPUs (AMD EPYC).", "Together these used 1.7 vCPU-hours."]}}